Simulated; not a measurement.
{"formula": "CaMgPtGa", "space_group": "C2/m", "property": "electric field gradients and quadrupole couplings", "method": {"name": "r²SCAN", "program": "dft", "known_error": "These runs use's own PAW data, which differ from the ground state's."}, "notes": ["The gradients are for atoms at rest. Vzz is the tensor's principal value of largest size. A coupling is the size of eQVzz/h, for the isotope's tabulated quadrupole moment Q (Stone, IAEA, INDC(NDS)-0833, 2021).", "Spin–orbit coupling is left out, which can move the gradients at and beside Pt. In our tests it moved some heavy elements' by next to nothing, and Bi's in Bi₂Se₃ by over half.", "We haven't compared a gradient at Pt with measurement, so the known error doesn't cover it."], "caution": "Some of these results are doubtful; see the notes after them.", "structure": {"cell": {"a": 10.375, "b": 4.279, "c": 7.569, "beta": 92.5}, "sites": [["Ca", "4i", 0.064, 0, 0.2758], ["Mg", "4i", 0.3395, 0, 0.0589], ["Pt", "4i", 0.221, 0, 0.7259], ["Ga", "4i", 0.3529, 0, 0.4389]], "relaxed_in": "r²SCAN", "starting_structure": "a calculated one from the Open Quantum Materials Database"}, "values": {"sites": {"Ca": {"Vzz_1e21_V_per_m2": 3.1, "asymmetry": 0.92, "isotope": "43Ca", "quadrupole_coupling_size_MHz": 3.06, "highest_NQR_line_MHz": 0.595}, "Mg": {"Vzz_1e21_V_per_m2": 1.87, "asymmetry": 0.7, "isotope": "25Mg", "quadrupole_coupling_size_MHz": 9.0, "highest_NQR_line_MHz": 2.5}, "Pt": {"Vzz_1e21_V_per_m2": 11.8, "asymmetry": 0.2, "Vzz_axis": "at 78° to its shortest bond (to Ga)"}, "Ga": {"Vzz_1e21_V_per_m2": 5.96, "asymmetry": 0.11, "isotope": "69Ga", "quadrupole_coupling_size_MHz": 24.6, "highest_NQR_line_MHz": 12.3}}}, "ground_state": {"method": "r²SCAN", "program": "dft", "energy_above_hull_meV_per_atom": 31, "magnetic_order": "none"}, "notes_on_the_results": {"notes": ["By Löwdin's projections in the DFT code, Pt's d orbitals hold 9.20 electrons, and dxy + dx²−y² − (dxz + dyz)/2 − dz² is −0.02, with z along the axis of Vzz. These counts move charge from anions to cations, so they compare only between sites with like neighbours, and to about 0.03 electron. A positive imbalance makes Vzz more positive, but uneven p orbitals, which aren't counted, often outweigh it.", "The gradient at Pt is what is left of large parts that cancel.", "At Ca, Mg and Ga, a coarser mesh of k-points may change the gradient by up to a quarter, or by 0.04 × 10²¹ V/m² where it is small.", "Where the asymmetry is near 1, Vzz's sign and axis say little."]}, "run_times": {"this_property": ["r²SCAN single point with electric field gradients (8 atoms, 2,560 k-points): 70 s on 16 vCPUs (Intel Xeon).", "r²SCAN single point with electric field gradients on a coarser k-mesh as a check (8 atoms, 1,296 k-points): 48 s on 4 vCPUs (Intel Xeon).", "r²SCAN single point (8 atoms, 576 k-points): 15 s on 16 vCPUs (AMD EPYC).", "Together these used 26 vCPU-minutes."]}}